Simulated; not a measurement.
{"formula": "C7H9CoNO7", "space_group": "P-1", "property": "Bader charges", "method": {"name": "r²SCAN+U+rVV10 (U = 2.3 eV on Co), with Bader's analysis of the density", "program": "our DFT code", "known_error": "In our tests on over 100 crystals, our DFT code's and VASP's mean charges of an element differed by 0.01 e in the median, and by about 0.3 e at most, in perchlorates, where our DFT code's match a calculation with all the electrons."}, "notes": ["Sites are numbered by element in the order of the structure's list, and are given only where an element's atoms differ by 0.05 e or more.", "A Bader charge is not an oxidation state: in a salt it's usually smaller, and in an alloy it also counts how the atoms share the space.", "Our own script averages the atoms' charges, and gives any maximum of the density on a bond between two like atoms of a non-metal or metalloid to those atoms.", "The remaining notes are on the crystal's structure and ground state.", "In our tests on oxides, the gap in r²SCAN with a U missed measured ones by 0.5 eV on average, and was about as often too wide as too narrow.", "r²SCAN+U+rVV10 can choose the wrong magnetic order, or give one to a crystal that really has none."], "caution": "The crystal's structure or ground state is in some doubt; see the notes after the results.", "values": {"mean_charges_e": {"N": -1.35, "H": 0.46, "Co": 1.47, "C": 0.66, "O": -1.27}, "charges_of_unlike_sites_e": {"H1": 0.64, "H2": 0.64, "H3": 0.11, "H4": 0.64, "H5": 0.64, "H6": 0.64, "H7": 0.1, "H8": 0.11, "H9": 0.63, "C1": 1.76, "C2": 0.54, "C3": 1.77, "C4": 0.58, "C5": 0.0, "C6": -0.03, "C7": 0.0}, "mean_basin_volumes_Å3": {"N": 12.1, "H": 3.0, "Co": 9.4, "C": 7.9, "O": 16.2}}, "structure": {"cell": {"a": 7.023, "b": 7.882, "c": 8.906, "alpha": 75.78, "beta": 67.14, "gamma": 76.16}, "sites": [["N", "2i", 0.2193, 0.042, 0.2123], ["H", "2i", -0.0006, 0.8051, 0.4698], ["H", "2i", 0.121, 0.5458, 0.1181], ["H", "2i", 0.1233, 0.9033, 0.092], ["H", "2i", 0.1782, 0.6438, 0.4854], ["H", "2i", 0.2293, 0.4493, 0.2528], ["H", "2i", 0.2969, 0.3455, 0.4948], ["H", "2i", 0.3511, 0.1668, 0.317], ["H", "2i", 0.4326, 0.6647, 0.0574], ["H", "2i", 0.4746, 0.4492, 0.3556], ["Co", "2i", 0.0231, 0.7407, 0.7798], ["C", "2i", 0.2354, 0.357, 0.8503], ["C", "2i", 0.2435, 0.9045, 0.1394], ["C", "2i", 0.2811, 0.0385, 0.706], ["C", "2i", 0.3702, 0.0519, 0.2638], ["C", "2i", 0.415, 0.7708, 0.1215], ["C", "2i", 0.4292, 0.2198, 0.8223], ["C", "2i", 0.4505, 0.0738, 0.7517], ["O", "2i", 0.0645, 0.3065, 0.9467], ["O", "2i", 0.0977, 0.7529, 0.5287], ["O", "2i", 0.1951, 0.1616, 0.6223], ["O", "2i", 0.1927, 0.4324, 0.1619], ["O", "2i", 0.24, 0.883, 0.7608], ["O", "2i", 0.2579, 0.5129, 0.7759], ["O", "2i", 0.323, 0.4512, 0.4078]], "relaxed_in": "r²SCAN+U+rVV10 (U = 2.3 eV on Co)", "starting_structure": "a measured one from the Crystallography Open Database"}, "ground_state": {"method": "r²SCAN+U+rVV10", "program": "our DFT code", "energy_above_hull_meV_per_atom": 128, "magnetic_order": "ferromagnetic", "kind_of_order_is_decided_in_this_method": false}, "notes_on_the_results": {"notes": ["The remaining notes are on the crystal's structure and ground state.", "The magnetic order is undecided, since the lowest states are too close to rank with confidence.", "The gap depends on the order: in r²SCAN+U+rVV10 and on the same k-points, another state, with opposed spins and no net moment, has a gap that is 0.11 eV wider."]}, "run_times": {"this_property": ["Our DFT code, r²SCAN+U+rVV10 single point with Bader charges (50 atoms, 96 k-points, spin-polarised): 2.6 min on 16 vCPUs (AMD EPYC)."]}}